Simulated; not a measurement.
{"formula": "Li2HgS2", "space_group": "C2/m", "property": "relaxed structure and formation energy", "method": {"name": "r²SCAN", "program": "dft", "known_error": "On compounds other than oxides and halides in our tests, it missed measured formation enthalpies by 0.06 eV per atom and volumes by 1.6% on average. Its competing phases and elements may have used any of our builds. Put on one zero, their energies agreed within 0.13 meV per atom in nine of ten, but about one magnetic run in fifty ended in another state."}, "notes": ["A learned potential took the relaxation's first steps, and DFT finished it. No distortion of lower symmetry was looked for, except any that an order of spins or orbitals brings, so the crystal may be unstable against one.", "The values with spin–orbit coupling rest on a further run, with no atom moved. All the others leave it out.", "The hull is built from a list of measured and predicted phases of these elements, in the same method. Most of those were relaxed by a learned potential and then loosely by DFT, which in a few left the potential's cell as it was.", "A label such as Li1 counts that element's sites, in the structure's order.", "The gap in r²SCAN is typically 20 to 30% too narrow, by our tests."], "values": {"formation_energy_eV_per_atom": -0.961, "energy_above_hull_meV_per_atom": 41, "cohesive_energy_eV_per_atom": 2.87, "band_gap_eV": 2.75, "gap_is_direct": false, "least_direct_gap_eV": 3.01, "density_g_per_cm3": 4.08, "volume_Å3_per_atom": 22.66, "magnetic_order": "none", "formation_energy_with_spin_orbit_eV_per_atom": -0.969, "band_gap_with_spin_orbit_eV": 2.75, "least_direct_gap_with_spin_orbit_eV": 3.02, "dimensions_of_bonding": 3, "is_polar": false, "nearest_neighbours_Å": {"Hg–S": 2.31, "Li–S": 2.42}, "neighbours": {"Li1": "4 S (2 at 2.42, 1 at 2.53 and 1 at 2.57 Å) [LiS₄, with angles of 97, 108, 111 and 127°]", "Li2": "4 S (2 at 2.43, 1 at 2.44 and 1 at 2.46 Å) [LiS₄ tetrahedron, angles 101 to 126°]", "Hg": "2 S at 2.31 and 2.34 Å (173° apart)", "S1": "1 Hg at 2.34 Å and 5 Li at 2.43 to 2.57 Å", "S2": "1 Hg at 2.31 Å and 3 Li (2 at 2.42 and 1 at 2.44 Å)"}, "shortest_distances_of_other_pairs_Å": {"Li–Li": 2.95, "Li–Hg": 3.07, "Hg–Hg": 3.96}, "lowest_mixture_of_other_formulas": [{"formula": "Li2S", "space_group": "Fm-3m", "share_of_atoms": 0.6, "formation_energy_eV_per_atom": -1.511, "structure_is_from": "the Materials Project"}, {"formula": "HgS", "space_group": "P3_221", "share_of_atoms": 0.4, "formation_energy_eV_per_atom": -0.24, "structure_is_from": "the Materials Project"}], "energy_above_that_mixture_meV_per_atom": 41}, "structure": {"cell": {"a": 13.835, "b": 4.331, "c": 9.503, "beta": 127.26}, "sites": [["Li", "4i", 0.0477, 0, 0.1895], ["Li", "4i", 0.3364, 0, 0.0436], ["Hg", "4i", 0.3244, 0, 0.3909], ["S", "4i", 0.1768, 0, 0.0836], ["S", "4i", 0.451, 0, 0.6959]], "relaxed_in": "r²SCAN", "before_relaxation": {"source": "a calculated one from the Alexandria database", "space_group": "C2/m", "cell": {"a": 14.104, "b": 4.396, "c": 9.579, "beta": 127.9}, "sites": [["Li", "4i", 0.0494, 0, 0.1889], ["Li", "4i", 0.3363, 0, 0.0449], ["Hg", "4i", 0.3244, 0, 0.3925], ["S", "4i", 0.1766, 0, 0.0809], ["S", "4i", 0.4498, 0, 0.7009]]}}, "notes_on_the_results": {"notes": ["Through its 4 S, Li1 shares edges with 3 Li, and corners with 6 Li (Li–S–Li 110 to 169°). Through its 4 S, Li2 shares edges with 4 Li, and corners with 6 Li (Li–S–Li 110 to 169°). That count leaves out Hg.", "The formation energy is relative to bcc Li, solid Hg and orthorhombic S₈.", "Learned potentials relaxed some other structures of this formula and put them higher, and DFT didn't calculate them, so one may still be lower. The nearest is in space group Pbcm, and is estimated to lie about 50 meV per atom higher.", "The relaxed crystal is itself among the listed phases, one from Alexandria.", "No moments survive from a start with parallel spins.", "The band gap is indirect, from the zone-boundary point k = (1, 0, −0.5) to Γ. The least direct gap lies at the zone-boundary point k = (1, 0, −0.5). Here k is in the reciprocal axes of the conventional cell."]}, "run_times": {"relaxation_and_ground_state": ["The learned potential PET-MAD, first guess at the structure, which DFT may not use (10 atoms): 14 s on 4 vCPUs (AMD EPYC).", "r²SCAN single point, 2 runs (10 atoms): 5 s (30 k-points) and 9 s (48 k-points, spin-polarised) on 4 vCPUs.", "r²SCAN single point (10 atoms, 200 k-points): 9 s on 16 vCPUs (Intel Xeon).", "r²SCAN relaxation (10 atoms, 48 k-points, 6 steps): 14 s on 4 vCPUs (Intel Xeon Platinum 8488C).", "r²SCAN single point with band energies (10 atoms, 48 k-points, bands at 89 k-points): 15 s on 4 vCPUs (Intel Xeon 6975P-C).", "r²SCAN single point with band energies (10 atoms, 48 k-points, bands at 50 k-points): 8 s on 16 vCPUs (Intel Xeon).", "r²SCAN+SOC single point with band energies (10 atoms, 30 k-points, bands at 11 k-points): 29 s on 4 vCPUs (AMD EPYC 7R43).", "Together these used 10 vCPU-minutes."]}}